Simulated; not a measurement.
{"formula": "K3Nb8O21", "space_group": "P6_3/mcm", "property": "optical response and colour of a metal", "method": {"name": "r²SCAN", "program": "dft", "known_error": "In our tests on 21 metals, its reflectance near 633 nm missed the measured one by 4 percentage points in the median, but by 19 to 28 in copper, TiN and AuAl₂, and in an earlier test by 38 in VN."}, "notes": ["The spectrum is that of independent particles, without local fields or spin–orbit coupling. The free electrons' damping isn't calculated, but taken as 0.1 eV. The transitions between bands are smeared by 0.1 eV, and their lifetimes, which would smooth peaks and dips, are left out.", "A reflectance is a flat surface's at normal incidence, and the colour is that of its mirror reflection in daylight. They and ε are means over polarisations. The film is free-standing and has that mean ε, and the sunlight is AM1.5G. The sphere is far smaller than the wavelength, and a value for a range is a mean over photon energy.", "Correlation, which makes the electrons of a narrow d band heavier, is left out, so the real plasma energies are probably lower.", "The lowest plasmon is taken as the first energy at which ε₁ rises through zero with an ε₂ under 2, or under 5 if that zero is sharp. The strongest peak of energy loss can lie far higher."], "values": {"unscreened_plasma_energy_of_free_electrons_eV": 1.47, "least_unscreened_plasma_energy_over_polarisations_eV": 1.32, "polarisation_of_plasmon_and_onset": "along c", "lowest_plasmon_eV": 0.79, "interband_onset_eV": null, "width_of_clear_window_above_plasmon_eV": 2.97, "reflectance_percent": {"450 nm": 17, "550 nm": 14, "633 nm": 13, "650 nm": 13}, "permittivity_at_633_nm": {"ε1": 4.6, "ε2": 0.44}, "interband_ε2": {"0.5 eV": 1.5, "0.75 eV": 0.56, "1 eV": 1.2, "1.25 eV": 0.58, "1.5 eV": 0.45, "2 eV": 0.39, "3 eV": 0.0, "5 eV": 7.5}, "colour_CIELAB": {"L*": 45, "a*": 1, "b*": -6, "C*": 6}, "sunlight_absorbed_by_an_opaque_piece_percent": 85, "daylight_through_a_10_nm_film_percent": 92, "width_of_hyperbolic_range_eV": 0.0, "absorption_of_a_small_sphere_in_water_um2_per_um3": {"400 to 700 nm": 0.65, "700 to 1350 nm": 2.1}, "mean_interband_ε2_from_800_to_2500_nm": 0.78}, "structure": {"cell": {"a": 9.182, "c": 12.028}, "sites": [["K", "6g", 0.405, 0, 0.25], ["Nb", "4d", "1/3", "2/3", 0], ["Nb", "12k", 0.249, 0, 0.5946], ["O", "6g", 0.7964, 0, 0.25], ["O", "12k", 0.201, 0, 0.0731], ["O", "24l", 0.1676, 0.4811, 0.5955]], "relaxed_in": "r²SCAN", "starting_structure": "a measured one from the Crystallography Open Database"}, "ground_state": {"method": "r²SCAN", "program": "dft", "energy_above_hull_meV_per_atom": 0, "magnetic_order": "none"}, "notes_on_the_results": {"notes": ["The free electrons' plasma energy is 1.47 eV (1.3 across c and 1.7 along c). The plasmon is given for light polarised along c, where the crystal conducts best. With the transitions between bands, the lowest plasmon lies at 0.79 eV, where that polarisation's ε₁ rises through zero and ε₂, with the free electrons' part, is 0.77. By axis, the lowest plasmons are: 0.68 eV across c and 0.79 eV along c.", "Up to 8 eV, the mean ε₂ of the transitions between bands has local peaks of 1.3 at 1.0 eV and 7.4 at 5.1 eV. For light polarised along c, the ε₂ of the transitions between bands is already over 1 at 0.3 eV, the lowest energy that is looked at, so no onset is given. But it falls under 1 higher up. Counting only energies below 5 eV, it stays there longest from 0.36 eV, and that stretch ends at 3.75 eV. It stays under 1 from the plasmon up to 3.75 eV, which is a clear window of 2.97 eV.", "At 633 nm, depending on the polarisation, it reflects 14% across c and 12% along c, a contrast of 2 points.", "Between 0.5 and 5 eV, a small sphere of it in water absorbs with its most prominent peak at 0.60 eV, where its cross-section for each volume is 25 μm² per μm³ and ε is −3.8 + 1.7i for the polarisation that absorbs most. The sphere's plasmon needs ε₁ near −3.5 and a small ε₂.", "From 6.02 eV to 6.39 eV, ε₁ is negative for one polarisation and positive for another, and that is the widest of several such stretches. But to count as hyperbolic it has to be larger in size than ε₂ in both, and no such range is 0.05 eV wide. Within that stretch it comes nearest at 6.24 eV, where ε is −0.45 + 4.0i across c and 1.6 + 4.6i along c.", "The remaining notes are on the crystal's structure and ground state.", "The ground state's Fermi level lies about 0.7 eV above a gap of about 2.4 eV, with 2 electrons between them for every 64 atoms."]}, "run_times": {"this_property": ["r²SCAN single point with independent-particle optics (64 atoms, 100 k-points, 612 bands, k·p interpolation between the k-points): 3.6 min on 16 vCPUs (Intel Xeon)."]}}